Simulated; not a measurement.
{"formula": "NaB3H8", "space_group": "Pmn2_1", "property": "lattice thermal conductivity", "of": {"temperature_K": 300}, "method": {"name": "the phonons' Boltzmann equation with three-phonon, four-phonon and isotope scattering, and wave-like tunnelling between branches, on forces from r²SCAN+rVV10", "program": "The DFT code, phono3py 4.13 and FourPhonon 1.3, with our own scripts for the force constants", "known_error": "In our tests near 300 K, some in PBEsol, crystals that were too anharmonic for this method or had imaginary modes came out at 0.3 to 4 times the measured value."}, "notes": ["An element's sites are numbered in the order in which the structure lists them.", "Wavevectors q are in the reciprocal axes of the conventional cell.", "The remaining notes are on the crystal's structure and ground state.", "The gap in r²SCAN+rVV10 is typically 20 to 30% too narrow, by our tests."], "caution": "Some of these results are doubtful; see the notes after them.", "values": {"conductivity_W_per_m_K": null}, "structure": {"cell": {"a": 7.587, "b": 5.768, "c": 4.394}, "sites": [["Na", "2a", 0, 0.0698, 0], ["B", "2a", 0, 0.496, 0.3828], ["B", "4b", 0.117, 0.7478, 0.5036], ["H", "2a", 0, 0.3206, 0.5338], ["H", "2a", 0, 0.4669, 0.1116], ["H", "4b", 0.1747, 0.7689, 0.7575], ["H", "4b", 0.1806, 0.5525, 0.4315], ["H", "4b", 0.1845, 0.8719, 0.3156]], "relaxed_in": "r²SCAN+rVV10", "starting_structure": "a measured one from the Crystallography Open Database"}, "ground_state": {"method": "r²SCAN+rVV10", "program": "dft", "energy_above_hull_meV_per_atom": 56, "magnetic_order": "none"}, "notes_on_the_results": {"notes": ["The conductivity isn't settled, since the calculation gives its phonons a mean width of 19.2% of their frequencies, counting none as over 100%, which is too wide for the method, whose limit is 8%. That width may be the method's error, since the crystal has stiff bonds, with phonons up to 2558 cm⁻¹, and where such bonds swing, as in a molecular ion, this method can overstate four-phonon scattering. Without four-phonon scattering, whose calculated rates are unsure once they are so high, the mean width would be 5.4%. The fitted force constants give no imaginary phonon.", "The solution itself came to 1.13 W/(m K), as a mean over directions. That and the figures below may be far off, and count as no values. In our tests, crystals that were too anharmonic mostly came out at 0.4 to 0.9 times their measured conductivities, but CuI at 4 times. The force constants were fitted to the forces in 70 randomly displaced supercells, with Born charges found by perturbation theory with r²SCAN.", "By direction, the solution came to 0.93 W/(m K) along a, 1.10 along b and 1.35 along c.", "The heat capacity is 2.01 MJ/(m³ K). In displacements as large as classical thermal motion's, the cubic forces are 19% of the harmonic ones. The strongest bonds set that figure, which says little of a loosely held atom. Over all the modes, most of which carry little heat, the phonons' widths are on average 19.2% of their frequencies, and would be 5.4% without four-phonon scattering. Four-phonon collisions make 26% of the scattering of those that carry the heat.", "Half of the heat is carried by phonons below 55 cm⁻¹, and nine tenths below 135, in a spectrum that reaches 2558 and whose widest gap runs from 1472 to 2208. Half is carried by free paths of over 3.5 nm, in modes that hold 0.81% of the heat capacity. Half is carried by phonons that are faster than 2.6 km/s, and half by those that live longer than 1.1 ps. These medians follow whichever modes still carry the heat, so more scattering can raise them.", "By frequency, 19% of the heat is carried below 40 cm⁻¹, and from there, in steps of 20 cm⁻¹, the shares are 34, 18, 8, 8, 4, 4 and 2%, with 3% above 180. By branch, counted from the lowest at each wavevector, the first 6 carry 22, 20, 32, 4, 5 and 3%, and the other 66 together 13%.", "These are the 8 modes with the largest shares of the heat on this mesh of 245 wavevectors, each with its number of equivalent wavevectors, its frequency, speed and lifetime, and their joint share: branch 3 at q = (0, 0, 1/7), ×2, 54 cm⁻¹, 4.6 km/s, 4.5 ps, 9.3%; branch 3 at q = (0, 1/7, 0), ×2, 47 cm⁻¹, 5.5 km/s, 3.3 ps, 6.5%; branch 1 at q = (1/5, 0, 0), ×2, 28 cm⁻¹, 3.1 km/s, 6.5 ps, 4.6%; branch 1 at q = (0, 0, 1/7), ×2, 35 cm⁻¹, 3.0 km/s, 4.0 ps, 3.4%; branch 3 at q = (0, 1/7, 1/7), ×4, 73 cm⁻¹, 4.8 km/s, 0.99 ps, 3.4%; branch 2 at q = (1/5, 1/7, 1/7), ×8, 50 cm⁻¹, 2.6 km/s, 1.8 ps, 3.0%; branch 3 at q = (1/5, 0, 1/7), ×4, 70 cm⁻¹, 4.2 km/s, 1.1 ps, 2.8%; branch 3 at q = (1/5, 0, 0), ×2, 45 cm⁻¹, 4.6 km/s, 1.7 ps, 2.7%. The modes nearest Γ also stand for the longer waves that the mesh misses, so their shares, and those of the lowest frequencies, depend on the mesh. The four-phonon rates are sampled at random, so the lifetime and share of a mode that is scattered mostly that way can be far off.", "It would be 20% higher without four-phonon scattering, the same with one isotope of each element, and the same by relaxation times, which treat every collision as resisting the flow. Tunnelling between modes gives 64% of it, or 0.72 W/(m K), which is left out of the shares of the heat above. Our own correction for the longest sound waves, which phono3py's mesh samples poorly, gives 8% of the conductivity. In grains of 100 nm, whose walls scatter every phonon, it is 1.10 W/(m K), or 97% as much. That includes 0.72 W/(m K) of tunnelling, which was calculated again with the walls' scattering added to the modes' widths. Of the heat in those grains, tunnelling aside, half is carried below 60 cm⁻¹ and nine tenths below 139, and the lowest three branches carry 72%. With tunnelling, the conductivity within such a grain is 0.91 W/(m K) along a, 1.07 along b and 1.30 along c. Tunnelling isn't calculated again for the mean values without four-phonon scattering and with one isotope of each element, but is held at 0.72 W/(m K).", "By the fitted force constants, the lowest optical mode at Γ is 69 cm⁻¹, moving the atoms mostly along a, with 52% of its kinetic energy on Na, 33% on B (21% on B2 and 12% on B1) and 15% on H; and the lowest mode of the waves that double the cell, at q = (0, 1/2, 0), is 37 cm⁻¹, moving the atoms mostly along a, with 82% of its kinetic energy on Na. Under 40 cm⁻¹ the fit can be off by tens of cm⁻¹, and can hide a weak instability. A mode can be low because its atoms are heavy, so these shares needn't show which atom is held most loosely.", "At 300 K its phonons are strongly damped. Heat then also shifts their frequencies, which is left out, and can change the value by a third or more. The widths and the four-phonon share may be too high, and the conductivity too low, since the crystal has stiff bonds, with phonons up to 2558 cm⁻¹, and where such bonds swing, as in a molecular ion, this method can overstate four-phonon scattering. Hydrogen's zero-point motion is large, and its effect on the force constants is left out. In our test, r²SCAN gave LiH 1.5 times its measured conductivity, and NaH 3 times a pressed pellet's.", "A separate calculation of its harmonic spectrum, by frozen waves, found no imaginary mode at its own wavevectors.", "The remaining notes are on the crystal's structure and ground state.", "Its volume ends 8% smaller than in the measured structure from which it began, which is beyond the usual error."]}, "run_times": {"this_property": ["Drawing of randomly displaced supercells: 3 s on 4 vCPUs (AMD EPYC).", "r²SCAN+rVV10 single point, 74 runs: from 5 s (72 atoms, 12 k-points) to 18 s (120 atoms, 3×3×3 k-mesh) on 16 vCPUs (AMD EPYC), summing to 11 min.", "r²SCAN DFPT permittivity and Born charges with their ground state (24 atoms, 48 k-points, further k-points of its own for the field's response): 7 s on 16 vCPUs (AMD EPYC).", "phono3py and FourPhonon, phonon Boltzmann transport with three-phonon scattering and randomly sampled four-phonon processes, after a fit of force constants to given forces (24 atoms, 245 three-phonon q-points): 8.2 min on 16 vCPUs (AMD EPYC).", "Together these used 5.2 vCPU-hours."]}}